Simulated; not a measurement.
{"formula": "ScCrV2O6", "space_group": "P1", "property": "magnetic ground state among collinear orders", "method": {"name": "r²SCAN+U (U = 1 eV on Cr and 1 eV on V)", "program": "dft", "known_error": "On oxides and halides with a U in our tests, it told rightly whether a magnet has a net moment or is an antiferromagnet in 158 of 184, missed measured ordered moments by 0.3 μB on average, and gave an order to 10 of 11 that really have none. Its competing phases and elements may have used one too. Put on one zero, their energies agreed within 0.13 meV per atom in nine of ten, but about one magnetic run in fifty ended in another state."}, "notes": ["The moments are spins alone, and a site's is that within a sphere whose radius is about 0.4 of its atom's shortest bond.", "A label such as V1 counts that element's sites, in the structure's order.", "In our tests on oxides, the gap in r²SCAN with a U missed measured ones by 0.5 eV on average, and was about as often too wide as too narrow.", "With a U, an order of the d orbitals can distort a crystal far more than it really does."], "caution": "Some of these results are doubtful; see the notes after them.", "values": {"magnetic_order": "antiferromagnetic", "kind_of_order_is_decided_in_this_method": true, "net_moment_μB_per_formula_unit": 0.0, "site_moments_μB": {"Cr": [2.41, -2.41], "V1": [1.46, -1.46], "V2": [1.48, -1.48]}, "list_of_orders": [{"order": "Cr opposed to V (spins opposed in all of the Cr–V pairs at 2.79 Å, all at 2.98 Å, all at 3.47 Å, none of the V–V pairs at 3.70 Å and none at 3.79 Å)", "energy_meV_per_magnetic_atom": -8.8}, {"order": "spins opposed in all of the Cr–V pairs at 2.79 Å, all at 2.98 Å, none at 3.47 Å, all of the V–V pairs at 3.70 Å and none at 3.79 Å", "energy_meV_per_magnetic_atom": -7.9}, {"order": "spins opposed in all of the Cr–V pairs at 2.79 Å, 2/3 at 2.98 Å, 1/3 at 3.47 Å, 1/3 of the V–V pairs at 3.70 Å and 1/3 at 3.79 Å", "energy_meV_per_magnetic_atom": -6.6}, {"order": "the ground state's order (spins opposed in all of the Cr–V pairs at 2.79 Å, 2/3 at 2.98 Å, 2/3 at 3.47 Å, 2/3 of the V–V pairs at 3.70 Å and 1/3 at 3.79 Å)", "energy_meV_per_magnetic_atom": -1.5}, {"order": "parallel spins", "energy_meV_per_magnetic_atom": 0}]}, "structure": {"cell": {"a": 5.076, "b": 5.089, "c": 5.47, "alpha": 90.7, "beta": 117.23, "gamma": 119.34}, "sites": [["Sc", "1a", 0, 0, 0], ["Cr", "1a", 0.9767, 0.4901, 0.4682], ["V", "1a", 0.5745, 0.2934, 0.8683], ["V", "1a", 0.5851, 0.7991, 0.3888], ["O", "1a", 0.0801, 0.891, 0.6669], ["O", "1a", 0.0946, 0.6878, 0.1859], ["O", "1a", 0.4634, 0.575, 0.6787], ["O", "1a", 0.4947, 0.4118, 0.1834], ["O", "1a", 0.7668, 0.0966, 0.1741], ["O", "1a", 0.7726, 0.1966, 0.6693]], "relaxed_in": "r²SCAN+U (U = 1 eV on Cr and 1 eV on V)", "starting_structure": "a calculated one from the Alexandria database"}, "ground_state": {"method": "r²SCAN+U", "program": "dft", "energy_above_hull_meV_per_atom": 34}, "notes_on_the_results": {"notes": ["By their coarse meshes of k-points, the list's energies can be several meV off.", "The crystal's relaxation began in space group R3 with 10 atoms in the primitive cell, and didn't keep that symmetry.", "Spins are opposed in all of the Cr–V1 pairs at 2.78 Å and in all of the Cr–V2 pairs at 2.95 Å. The spins form (−1 1 2) layers 1.1 to 1.3 Å apart, two up and two down.", "This is the lowest state found from 17 collinear starts. The list's distances and energies, per Cr or V atom, are from rougher runs with fewer k-points, on the structure relaxed from parallel spins. With the two compared states relaxed and with the full k-points, this state lies 15.4 meV per Cr or V atom below parallel spins. The order that is lowest in the list ends 5.2 meV per Cr or V atom above this one. The list leaves out further states, from −4.8 up.", "This order ends lower than in the list, after a relaxation that strains the crystal by up to 1.2% and shifts atoms by up to 0.06 Å.", "The electrons with a U may settle in several states, and this is the lowest that a search found in this cell. The orbitals with a U have less symmetry than the starting structure, and the atoms were free to follow."]}}